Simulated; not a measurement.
{"formula": "Rb2YInI6", "space_group": "R3", "property": "relaxed structure and formation energy", "method": {"name": "r²SCAN+rVV10", "program": "our DFT code"}, "notes": ["The values with spin–orbit coupling rest on a further run, with no atom moved. All the others leave it out. In our tests on six compounds, our DFT code and VASP differed by 0.01 eV per atom on average in the coupling's effect on the formation energy.", "The hull is built from a list of measured and predicted phases of these elements, in the same method. Most of those were relaxed by a learned potential and then loosely by DFT, which in a few left the potential's cell as it was.", "In our tests the cohesive energies of 22 transition metals missed by 0.4 eV per atom on average, and a compound carries its elements' errors in proportion.", "A label such as Rb1 counts that element's sites, in the structure's order.", "The formation energy is relative to bcc Rb, hcp Y (ferromagnetic in r²SCAN+rVV10, unlike the real metal; the moments lower that metal by about 40 meV per Y atom), fcc In and solid I₂.", "The gap of a halide in r²SCAN+rVV10 is typically 25 to 35% too narrow, by our tests."], "values": {"formation_energy_eV_per_atom": -1.415, "energy_above_hull_meV_per_atom": 44, "cohesive_energy_eV_per_atom": 3.15, "band_gap_eV": 2.66, "gap_is_direct": true, "least_direct_gap_eV": 2.66, "density_g_per_cm3": 4.11, "volume_Å3_per_atom": 45.91, "magnetic_order": "none", "formation_energy_with_spin_orbit_eV_per_atom": -1.398, "band_gap_with_spin_orbit_eV": 2.58, "least_direct_gap_with_spin_orbit_eV": 2.58, "dimensions_of_bonding": 3, "is_polar": true, "nearest_neighbours_Å": {"Y–I": 3.02, "In–I": 3.34, "Rb–I": 3.63}, "neighbours": {"Rb1": "6 I (3 at 3.63 and 3 at 3.97 Å) [3 more I at 4.70 Å]", "Rb2": "6 I (3 at 3.63 and 3 at 3.85 Å)", "Y": "6 I (3 at 3.02 and 3 at 3.03 Å) [YI₆ octahedron]", "In": "6 I (3 at 3.34 and 3 at 3.39 Å) [InI₆ octahedron, angles 81 to 102°]", "I1": "1 Y at 3.02 Å, 1 In at 3.39 Å and 2 Rb at 3.63 and 3.97 Å", "I2": "1 Y at 3.03 Å, 1 In at 3.34 Å and 2 Rb at 3.63 and 3.85 Å"}, "lowest_mixture_of_other_formulas": [{"formula": "Rb2YI5", "space_group": "Pnma", "share_of_atoms": 0.8, "formation_energy_eV_per_atom": -1.693, "structure_is_by_analogy": true}, {"formula": "InI", "space_group": "Cmcm", "share_of_atoms": 0.2, "formation_energy_eV_per_atom": -0.522, "structure_is_from": "the Materials Project"}], "energy_above_that_mixture_meV_per_atom": 44}, "structure": {"cell": {"a": 8.899, "c": 20.082}, "sites": [["Rb", "3a", 0, 0, 0], ["Rb", "3a", 0, 0, 0.4837], ["Y", "3a", 0, 0, 0.7202], ["In", "3a", 0, 0, 0.2254], ["I", "9b", 0.0242, 0.4187, 0.4694], ["I", "9b", 0.084, 0.7132, 0.2984]], "relaxed_in": "r²SCAN+rVV10", "before_relaxation": {"source": "a calculated one from the Alexandria database", "space_group": "R3", "cell": {"a": 8.862, "c": 22.12}, "sites": [["Rb", "3a", 0, 0, 0], ["Rb", "3a", 0, 0, 0.4914], ["Y", "3a", 0, 0, 0.7071], ["In", "3a", 0, 0, 0.2123], ["I", "9b", 0.0212, 0.4184, 0.4503], ["I", "9b", 0.0859, 0.7195, 0.2911]]}}, "notes_on_the_results": {"notes": ["DFT reaches this structure both by itself and after a learned potential has taken the relaxation's first steps. No distortion of lower symmetry was looked for, except any that an order of spins or orbitals brings, so the crystal may be unstable against one.", "Through its 6 I, Y shares corners with 6 In. Through its 6 I, In shares corners with 6 Y. That count leaves out Rb.", "Another structure of this formula, one from the Materials Project in space group Fm-3m, lies 50 meV per atom above the crystal.", "No moments survive from a start with parallel spins.", "The band gap is direct, at the zone-boundary point k = (0.5, 0, 0.5). The valence bands are as high at the zone-boundary point k = (0, 0, 1.5), to within 0.01 eV. Here k is in the reciprocal axes of the conventional cell."], "on_the_method": {"known_error": "On compounds with a large volume per atom in our tests, it missed measured formation enthalpies by 0.06 eV per atom and volumes by 1.7% on average. Its competing phases and elements may have used any of our builds. Put on one zero, their energies agreed within 0.13 meV per atom in nine of ten, but about one magnetic run in fifty ended in another state."}}, "run_times": {"relaxation_and_ground_state": ["The learned potential PET-MAD, first guess at the structure, which DFT may not use (10 atoms): 9 s on 4 vCPUs (Intel Xeon).", "Our DFT code, r²SCAN+rVV10 single point, 3 runs (10 atoms): from 13 s (16 k-points) to 33 s (25 k-points, spin-polarised) on 4 vCPUs (Intel Xeon), summing to 79 s.", "Our DFT code, r²SCAN+rVV10 relaxation, 2 runs (10 atoms): 8 s (3×3×3 k-mesh, 8 steps) and 13 s (98 k-points, 2 steps) on 16 vCPUs.", "Our DFT code, r²SCAN+rVV10 relaxation, 2 runs (10 atoms, 16 k-points): 14 s (2 steps) and 29 s (6 steps) on 4 vCPUs (Intel Xeon).", "Our DFT code, r²SCAN+rVV10 single point with band energies, 2 runs (10 atoms, 3×3×3 k-mesh): 7 s (bands at 43 k-points) and 15 s (bands at 35 k-points) on 16 vCPUs.", "Our DFT code, r²SCAN+rVV10+SOC single point with band energies (10 atoms, 16 k-points, bands at 8 k-points): 6 s on 16 vCPUs (AMD EPYC).", "Together these used 22 vCPU-minutes."]}}